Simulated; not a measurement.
{"formula": "Cu2ZnGeSe2S2", "space_group": "Fmm2", "property": "surface energy and band edges", "of": {"face": "(1 0 0)", "termination": "half a plane of Cu2S2, with ZnGeSe2 at 1.87 Å beneath it as cut"}, "method": {"name": "r²SCAN on a slab, with HSE06 for the band edges that are marked so", "program": "dft", "known_error": "In our tests on ten faces, ionisation energies were on average 0.4 eV off in HSE06 and 0.8 in r²SCAN, and up to 1.1 and 1.7 too low (MgO), and seven faces' affinities 0.3 and 0.4 eV off on average, and up to 0.9 and 1.2; the surface energy is untested."}, "notes": ["The cut leaves half of one plane on each side, and a face that ends in a whole plane can have very different values.", "The cut breaks 4.7 Cu–S (2.27 Å), 4.7 Cu–Se (2.41 Å) and 4.7 Zn–S (2.37 Å) bonds per nm², for the two new faces together.", "The slab is bare and stoichiometric. A learned potential (PET-OMat) chose its cut and starting positions, from which r²SCAN relaxed it, with its middle held. A reconstruction may have been missed.", "The remaining notes are on the crystal's structure and ground state.", "r²SCAN puts Cu's and Ag's filled d levels too high, so such a compound's gap is typically 0.6 to 1.1 eV too narrow, and can close."], "caution": "Some of these results are doubtful; see the notes after them.", "values": {"surface_energy_J_per_m2": 0.63, "ionisation_energy_eV": 5.38, "electron_affinity_eV": 4.97, "ionisation_energy_hse06_eV": 5.93, "electron_affinity_hse06_eV": 4.79, "gap_at_face_eV": 0.4, "tensile_surface_stress_averaged_over_directions_N_per_m": 0.2, "outer_atoms_move_out_from_slab_middle_A": {"S": 0.18, "Cu": -0.49}}, "structure": {"cell": {"a": 7.619, "b": 7.723, "c": 10.919}, "sites": [["Cu", "8b", 0.25, 0.25, 0], ["Zn", "4a", 0, 0, 0.2289], ["Ge", "4a", 0, 0, 0.7338], ["Se", "8c", 0, 0.2466, 0.8647], ["S", "8d", 0.2404, 0, 0.6087]], "relaxed_in": "r²SCAN", "starting_structure": "a calculated one from the Materials Project", "slab": {"atoms": 40, "thickness_A": 19.0, "surface_cell": {"a": 6.69, "b": 6.69, "gamma": 109.5}}}, "ground_state": {"method": "r²SCAN", "program": "dft", "energy_above_hull_meV_per_atom": 16, "magnetic_order": "none"}, "notes_on_the_results": {"notes": ["Another cut of this face, which the learned potential puts about as low or lower, wasn't calculated to the end or failed a check.", "The remaining notes are on the crystal's structure and ground state.", "Another structure of this formula, one from the Materials Project in space group Pmn2_1, lies 9 meV per atom below the crystal."]}, "run_times": {"this_property": ["The learned potential PET-OMat, first guess at the structure, which DFT may not use (8 atoms): 9 s on 4 vCPUs (AMD EPYC).", "The learned potential PET-OMat, screening and relaxations of candidate slabs, 4 runs (at most 128 atoms): from 31 s (1 face) to 4.6 min (13 faces) on 16 vCPUs (AMD EPYC), summing to 7.0 min.", "r²SCAN single point, 18 runs: from 18 s (8 atoms, 1,458 k-points) to 7.4 min (80 atoms, 54 k-points, cell with vacuum) on 16 vCPUs (AMD EPYC), summing to 26 min.", "r²SCAN single point, 5 runs: from 20 s (8 atoms, 225 k-points) to 57 s (24 atoms, 16 k-points, cell with vacuum) on 4 vCPUs, summing to 2.8 min.", "r²SCAN relaxation in a fixed cell, 7 runs (cell with vacuum): from 21 s (24 atoms, 16 k-points, 4 steps) to 3.6 min (80 atoms, 12 k-points, 7 steps) on 16 vCPUs (AMD EPYC), summing to 8.3 min.", "HSE06 single point with band energies (8 atoms, 5×5×5 k-mesh, bands at 3 k-points): 50 s on 16 vCPUs (AMD EPYC).", "r²SCAN single point with band energies, 2 runs (8 atoms, bands at 1 k-point): 14 s (5×5×5 k-mesh) and 15 s (128 k-points) on 4 vCPUs (AMD EPYC).", "r²SCAN single point with band energies, 2 runs (cell with vacuum): 79 s (40 atoms, 25 k-points, bands at 20 k-points) and 3.2 min (80 atoms, 15 k-points, bands at 17 k-points) on 16 vCPUs (AMD EPYC).", "HSE06 single point, 3 runs (cell with vacuum): from 62 s (24 atoms, 9 k-points) to 2.7 min (48 atoms, 6 k-points) on 16 vCPUs (AMD EPYC), summing to 5.3 min.", "Together these used 14 vCPU-hours.", "These runs were for 5 cuts of its faces together."]}}